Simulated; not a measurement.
{"formula": "Ag3P11", "space_group": "Cm", "property": "electronic permittivity and Born charges", "method": {"name": "HSE06 perturbation theory, with the ions held, on the structure from r²SCAN", "program": "dft", "known_error": "In our tests of HSE06 on 19 crystals without moments, the electronic permittivity was typically 2% from the measured one, and at worst 35% too low."}, "notes": ["Those differ slightly, which adds to the error of any difference between the runs, and can by itself fail a check.", "The structure's stability wasn't tested in HSE06."], "caution": "Some of these results are doubtful; see the notes after them.", "values": {"electronic_permittivity": null, "refractive_index": null, "principal_refractive_indices": null, "birefringence": null, "reflectance_below_the_gap": null, "electronic_polarisability_Å3_per_formula_unit": null, "electronic_permittivity_tensor": null, "born_charges_e": null}, "structure": {"cell": {"a": 13.049, "b": 7.587, "c": 6.637, "beta": 118.92}, "sites": [["Ag", "2a", 0, 0, 0], ["Ag", "2a", 0.2921, 0, 0.0269], ["Ag", "2a", 0.589, 0, 0.7982], ["P", "2a", 0.0832, 0, 0.7245], ["P", "2a", 0.4917, 0, 0.0485], ["P", "2a", 0.8104, 0, 0.0399], ["P", "4b", 0.0209, 0.2443, 0.5272], ["P", "4b", 0.0802, 0.2713, 0.2622], ["P", "4b", 0.2627, 0.3507, 0.498], ["P", "4b", 0.3333, 0.2775, 0.2676]], "relaxed_in": "r²SCAN", "starting_structure": "a measured one from the Crystallography Open Database"}, "ground_state": {"method": "r²SCAN", "program": "dft", "energy_above_hull_meV_per_atom": 0, "magnetic_order": "none"}, "notes_on_the_results": {"notes": ["The numbers that follow are only as calculated, and are too unsure to count as results. The response to a field didn't converge with the k-points of our usual mesh, and a run on a finer one gave no result.", "Electronic permittivity ε∞, with the ions held: 9.04 along b, and from 8.44 to 9.27 in the plane of a and c, with a mean of 8.92. Well below the gap and above the vibrations, the mean gives a refractive index of 2.986, and the birefringence is 0.138.", "Born charges in e, as means over directions, with their range over an element's sites: Ag +0.49 to +0.72, P −0.87 to +0.15.", "Where the gap without exact exchange is narrow or closed, as it is here, HSE06's electronic permittivity can be far off.", "The remaining notes are on the crystal's structure and ground state.", "At its size, the gap in r²SCAN is typically 20 to 40% too narrow, by our tests, and can be under half the real one."]}, "run_times": {"this_property": ["HSE06 single point (14 atoms, 30 k-points): 25 s on 16 vCPUs (AMD EPYC).", "HSE06 DFPT permittivity and Born charges with their ground state (14 atoms, 30 k-points): 12 min on 32 vCPUs (AMD EPYC).", "r²SCAN DFPT permittivity and Born charges with their ground state (14 atoms, 30 k-points): 1.7 min on 16 vCPUs (AMD EPYC).", "r²SCAN DFPT permittivity and Born charges with their ground state (14 atoms, 75 k-points, further k-points of its own for the field's response): 61 s on 16 vCPUs (AMD EPYC).", "HSE06 DFPT permittivity and Born charges with their ground state, unfinished (14 atoms, 135 k-points): 10 h on 32 vCPUs (AMD EPYC).", "Together these used 327 vCPU-hours."]}}